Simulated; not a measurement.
{"formula": "Sr5As3F", "space_group": "I4/mcm", "property": "electric field gradients and quadrupole couplings", "method": {"name": "r²SCAN+rVV10", "program": "dft", "known_error": "In our tests on 74 crystals, 83 quadrupole couplings of various elements lay typically 10% from the measured ones, and within 25% four times in five, though small ones can be far off."}, "notes": ["The gradients are for atoms at rest. Vzz is the tensor's principal value of largest size. A coupling is the size of eQVzz/h, for the isotope's tabulated quadrupole moment Q (Stone, IAEA, INDC(NDS)-0833, 2021). A site's number counts its element's sites in the structure's order.", "The remaining notes are on the crystal's structure and ground state.", "The gap in r²SCAN+rVV10 is typically 20 to 30% too narrow, by our tests."], "values": {"sites": {"Sr1": {"Vzz_1e21_V_per_m2": 6.6, "asymmetry": 0.0, "isotope": "87Sr", "quadrupole_coupling_size_MHz": 48.7, "highest_NQR_line_MHz": 8.11}, "Sr2": {"Vzz_1e21_V_per_m2": -7.31, "asymmetry": 0.12, "isotope": "87Sr", "quadrupole_coupling_size_MHz": 53.9, "highest_NQR_line_MHz": 8.98}, "As1": {"Vzz_1e21_V_per_m2": -2.65, "asymmetry": 0.0, "Vzz_axis": "along c (towards a neighbouring Sr)", "isotope": "75As", "quadrupole_coupling_size_MHz": 19.9, "highest_NQR_line_MHz": 9.97}, "As2": {"Vzz_1e21_V_per_m2": -4.83, "asymmetry": 0.25, "Vzz_axis": "at right angles to c", "isotope": "75As", "quadrupole_coupling_size_MHz": 36.3, "highest_NQR_line_MHz": 18.4}, "F": {"Vzz_1e21_V_per_m2": 0.175, "asymmetry": 0.0}}}, "structure": {"cell": {"a": 8.471, "c": 14.182}, "sites": [["Sr", "4c", 0, 0, 0], ["Sr", "16l", 0.1532, 0.6532, 0.1377], ["As", "4a", 0, 0, 0.25], ["As", "8h", 0.3456, 0.8456, 0], ["F", "4b", 0, 0.5, 0.25]], "relaxed_in": "r²SCAN+rVV10", "starting_structure": "a guess, made by putting other elements into another crystal's structure, and relaxing or resizing it with learned potentials"}, "ground_state": {"method": "r²SCAN+rVV10", "program": "dft", "energy_above_hull_meV_per_atom": 0, "magnetic_order": "none"}, "notes_on_the_results": {"notes": ["By Löwdin's projections, As1's p orbital along the axis of Vzz holds 1.37 electrons, and the two across it 1.36 each on average; As2's p orbital along the axis of Vzz holds 1.36 electrons, and the two across it 1.35 each on average. These counts move charge from anions to cations, so they compare only between sites with like neighbours, and to about 0.03 electron. In our tests an imbalance of under 0.2 electron followed the gradient poorly."]}, "run_times": {"this_property": ["r²SCAN+rVV10 single point with electric field gradients (18 atoms, 75 k-points): 29 s on 4 vCPUs (AMD EPYC).", "r²SCAN+rVV10 single point (18 atoms, 75 k-points): 35 s on 4 vCPUs (AMD EPYC).", "Together these used 4.3 vCPU-minutes."]}}